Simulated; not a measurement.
{"formula": "ScIr", "space_group": "Pm-3m", "property": "relaxed structure and ground state", "method": {"name": "PBE0", "program": "dft", "in_general": "The crystal is relaxed with density functional theory in a plane-wave PAW code, using PBE0, a hybrid functional with a quarter of exact exchange, with spin. DFT starts from a learned potential's guess (PET-MAD or PET-OMat) where that lies near the starting structure, and from the starting structure too where the guess goes far. A few collinear magnetic orders are tried wherever a moment survives, and the relaxation keeps the starting symmetry unless such an order lowers it. All this is at 0 K, for perfectly ordered crystals, without zero-point energy, spin–orbit coupling, a Hubbard U or long-range dispersion forces. Here r²SCAN relaxes each crystal first and searches its magnetic orders. PBE0 then relaxes it again on a coarser k-mesh, and its energy is corrected to the usual mesh by the change that r²SCAN shows between the two. In HSE06, where we tested it, that leaves an error of about 2 meV per atom in an insulator, and up to 20 in a metal. Where both functionals give a crystal no moments and a gap of over 0.15 eV, and r²SCAN shows that the coarser mesh displaces its structure, that is corrected in the same way."}, "notes": ["PBE0 began from r²SCAN's result, and ran on a coarser k-mesh. Its energy is corrected to the usual mesh by the change that r²SCAN shows between the two, which in a metal leaves it uncertain by 5 to 20 meV per atom."], "values": {"volume_Å3_per_atom": 16.46, "density_g_per_cm3": 11.96, "formation_energy_eV_per_atom": -1.234, "band_gap_eV": 0.0, "magnetic_order": "none"}, "structure": {"cell": {"a": 3.205}, "sites": [["Sc", "1a", 0, 0, 0], ["Ir", "1b", 0.5, 0.5, 0.5]], "relaxed_in": "PBE0", "starting_structure": "a measured one from the Crystallography Open Database", "before_relaxation": {"space_group": "Pm-3m", "cell": {"a": 3.206}, "sites": [["Sc", "1a", 0, 0, 0], ["Ir", "1b", 0.5, 0.5, 0.5]]}}, "measured": ["Measured at an unlisted temperature: a = 3.206 Å (Transactions of the Metallurgical Society of AIME 224, 1082, 1962; COD 1537629). The relaxed volume is 0.1% smaller."], "notes_on_the_results": {"notes": ["Relaxed ScIr: space group Pm-3m, 2 atoms in the primitive cell, 16.46 Å³ per atom, 11.96 g/cm³", "Neighbours: Sc has 8 Ir at 2.78 Å and 6 Sc at 3.21 Å. Ir has 8 Sc at 2.78 Å and 6 Ir at 3.21 Å.", "Formation energy: −1.234 eV per atom, from hcp Sc (space group P6_3/mmc, ferromagnetic in the lowest state that our search found in PBE0, unlike the real metal) and fcc Ir (space group Fm-3m).", "Magnetism: no moments. No lower state with moments came from a search in r²SCAN, or from a start with high spins in PBE0.", "r²SCAN had relaxed the crystal to 16.57 Å³ per atom.", "Band gap (PBE0): none, so it is a metal."]}, "run_times": {"this_calculation": ["r²SCAN single point, 6 runs (2 atoms): from 1 s (1,458 k-points, light settings) to 7 s (1,458 k-points, spin-polarised, light settings) on 4 vCPUs, summing to 16 s.", "r²SCAN relaxation, 2 runs (2 atoms): 5 s (2,916 k-points, 4 steps) and 13 s (6,912 k-points, 2 steps) on 4 vCPUs (AMD EPYC).", "PBE0 single point, 3 runs (2 atoms, 1,372 k-points): from 31 s to 1.8 min (spin-polarised) on 16 vCPUs, summing to 3.4 min.", "PBE0 relaxation (2 atoms, 1,372 k-points, 4 steps): 1.8 min on 16 vCPUs (AMD EPYC).", "Together these used 86 vCPU-minutes."]}}